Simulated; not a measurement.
{"formula": "YZrIn6", "space_group": "P4/mmm", "property": "Bader charges", "method": {"name": "r²SCAN, with Bader's analysis of the density", "program": "our DFT code", "known_error": "In our tests on over 100 crystals, our DFT code's and VASP's mean charges of an element differed by 0.01 e in the median, and by about 0.3 e at most, in perchlorates, where our DFT code's match a calculation with all the electrons."}, "notes": ["Sites are numbered by element in the order of the structure's list, and are given only where an element's atoms differ by 0.05 e or more.", "A Bader charge is not an oxidation state: in a salt it's usually smaller, and in an alloy it also counts how the atoms share the space.", "Our own script averages the atoms' charges, and gives any maximum of the density on a bond between two like atoms of a non-metal or metalloid to those atoms.", "Electrons between the atoms, as in an electride, count as an atom's unless the density has a maximum there."], "values": {"mean_charges_e": {"Y": 1.46, "Zr": 1.15, "In": -0.43}, "charges_of_unlike_sites_e": {"In1": -0.49, "In2": -0.38, "In3": -0.43}, "mean_basin_volumes_Å3": {"Y": 17.0, "Zr": 18.2, "In": 25.4}}, "structure": {"cell": {"a": 4.552, "c": 9.045}, "sites": [["Y", "1a", 0, 0, 0], ["Zr", "1b", 0, 0, 0.5], ["In", "1c", 0.5, 0.5, 0], ["In", "1d", 0.5, 0.5, 0.5], ["In", "4i", 0, 0.5, 0.2563]], "relaxed_in": "r²SCAN", "starting_structure": "a calculated one from the Alexandria database"}, "ground_state": {"method": "r²SCAN", "program": "our DFT code", "energy_above_hull_meV_per_atom": 19, "magnetic_order": "none"}, "run_times": {"this_property": ["Our DFT code, r²SCAN single point with Bader charges (8 atoms, 486 k-points): 18 s on 4 vCPUs (AMD EPYC)."]}}